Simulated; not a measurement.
{"formula": "RhPd2PtGe2", "space_group": "Pmc2_1", "property": "optical response and colour of a metal", "method": {"name": "r²SCAN", "program": "dft", "known_error": "In our tests on 21 metals, its reflectance near 633 nm missed the measured one by 4 percentage points in the median, but by 19 to 28 in copper, TiN and AuAl₂, and in an earlier test by 38 in VN."}, "notes": ["The spectrum is that of independent particles, without local fields or spin–orbit coupling. The free electrons' damping isn't calculated, but taken as 0.1 eV. The transitions between bands are smeared by 0.1 eV, and their lifetimes, which would smooth peaks and dips, are left out.", "A reflectance is a flat surface's at normal incidence, and the colour is that of its mirror reflection in daylight. They and ε are means over polarisations. The film is free-standing and has that mean ε, and the sunlight is AM1.5G. The sphere is far smaller than the wavelength, and a value for a range is a mean over photon energy.", "The lowest plasmon is taken as the first energy at which ε₁ rises through zero with an ε₂ under 2, or under 5 if that zero is sharp. The strongest peak of energy loss can lie far higher. Over 8 eV ε₁ often grazes zero, so the plasmon can be many eV wide, and another zero could have counted. Its energy hasn't been tested against measurement."], "values": {"unscreened_plasma_energy_of_free_electrons_eV": 3.1, "least_unscreened_plasma_energy_over_polarisations_eV": 2.16, "polarisation_of_plasmon_and_onset": "along a", "lowest_plasmon_eV": 17.73, "interband_onset_eV": null, "reflectance_percent": {"450 nm": 49, "550 nm": 51, "633 nm": 54, "650 nm": 54}, "permittivity_at_633_nm": {"ε1": 0.93, "ε2": 21}, "interband_ε2": {"0.5 eV": 61, "0.75 eV": 40, "1 eV": 32, "1.25 eV": 35, "1.5 eV": 28, "2 eV": 20, "3 eV": 15, "5 eV": 8.4}, "colour_CIELAB": {"L*": 77, "a*": 1, "b*": 3, "C*": 3}, "sunlight_absorbed_by_an_opaque_piece_percent": 44, "daylight_through_a_10_nm_film_percent": 24, "width_of_hyperbolic_range_eV": 0.0, "absorption_of_a_small_sphere_in_water_um2_per_um3": {"400 to 700 nm": 14, "700 to 1350 nm": 4.6}, "mean_interband_ε2_from_800_to_2500_nm": 37}, "structure": {"cell": {"a": 3.937, "b": 7.654, "c": 5.925}, "sites": [["Rh", "2a", 0, 0.0723, 0], ["Pd", "2a", 0, 0.3228, 0.3819], ["Pd", "2b", 0.5, 0.427, 0.0695], ["Pt", "2b", 0.5, 0.1834, 0.6759], ["Ge", "2a", 0, 0.36, 0.8029], ["Ge", "2b", 0.5, 0.1284, 0.2622]], "relaxed_in": "r²SCAN", "starting_structure": "a calculated one from the Alexandria database"}, "ground_state": {"method": "r²SCAN", "program": "dft", "energy_above_hull_meV_per_atom": 20, "magnetic_order": "none"}, "notes_on_the_results": {"notes": ["The free electrons' plasma energy is 3.10 eV (3.8 along a, 2.2 along b and 3.1 along c). The plasmon is given for light polarised along a, where the crystal conducts best. That polarisation's ε₁ first rises through zero at 0.85 eV, but with an ε₂ of 34 that is too damped to count as a plasmon. The lowest zero that is sharp, or has little loss, is the plasmon at 17.73 eV.", "For light polarised along a, the ε₂ of the transitions between bands is already over 1 at 0.3 eV, the lowest energy that is looked at, so no onset is given. A clear window, in which it stays under 1 just above the plasmon, is looked for only where the plasmon lies under 5 eV.", "At 633 nm, by axis, ε is −1.7 + 20i along a, 2.3 + 23i along b and 2.2 + 20i along c. Depending on the polarisation, it reflects 55% along a, 54% along b and 52% along c, a contrast of 3 points.", "The absorption of a small sphere of it in water has no strong, clear peak between 0.5 and 5 eV, but rises to 54 μm² per μm³ by 5 eV. The sphere's plasmon needs ε₁ near −3.5 and a small ε₂.", "From 3.91 eV to 5.28 eV, ε₁ is negative for one polarisation and positive for another, and that is the widest of several such stretches. But to count as hyperbolic it has to be larger in size than ε₂ in both, and no such range is 0.05 eV wide. Within that stretch it comes nearest at 5.12 eV, where ε is −0.19 + 7.8i along a, −0.67 + 7.7i along b and 0.88 + 8.0i along c."]}, "run_times": {"this_property": ["r²SCAN single point with independent-particle optics (12 atoms, 320 k-points, 160-point k-mesh for the optics, 195 bands, k·p interpolation between the k-points): 3.6 min on 4 vCPUs (AMD EPYC)."]}}